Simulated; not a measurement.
{"formula": "Cu3Ge", "space_group": "Pmmn", "property": "Seebeck coefficient against doping and temperature", "of": {"carriers": "holes"}, "method": {"name": "Boltzmann equation at a constant relaxation time, on HSE06's bands with spin–orbit coupling, as our own script fitted them to its levels and r²SCAN's", "program": "The DFT code and BoltzTraP2 26.3.1", "known_error": "In our tests on five undoped semimetals at 300 K, it had the wrong sign in two, and missed the measured coefficients by 8 to 79 μV/K, while it gave another, Fe₂VAl, a false gap of about 1 eV. In later tests with the DFT code on ScAs and WSi₂, whose bands overlap by over 1 eV, it had the right signs, and missed their small coefficients by up to 7 μV/K. Our only test on a doped crystal whose bands overlap by over 0.1 eV in r²SCAN was Cu₃SbSe₄, which is really a semiconductor, and there it missed measured coefficients by up to 370 μV/K."}, "notes": ["Each mass is that of one parabolic band with as many holes and the same conductivity or Seebeck coefficient. Those are of the holes alone, and count the undoped crystal's own among them. The Seebeck mass is null where no such band was found.", "The values without an axis are for grains of all orientations side by side.", "While one sign of carrier conducts, the coefficient depends on how the relaxation time changes with energy, and not on its length. The second set of values has scattering in proportion to the density of states, which in doped crystals missed measurements by more, nearly always falling short, and sometimes had the wrong sign. Among undoped semimetals it had the measured sign in CoSi, NbP, NbAs, TaAs and ScAs, but on r²SCAN's bands not in Fe₂VAl.", "Doping only moves the Fermi level in the static crystal's bands, which is crude at 10²¹ per cm³. Phonon drag and polarons are left out, and whether the crystal can be so doped or so heated isn't calculated."], "caution": "Some of these results are doubtful; see the notes after them.", "structure": {"origin_choice": 2, "cell": {"a": 4.173, "b": 5.237, "c": 4.527}, "sites": [["Cu", "2a", 0.25, 0.25, 0.1648], ["Cu", "4e", 0.25, 0.0014, 0.6638], ["Ge", "2b", 0.25, 0.75, 0.1755]], "relaxed_in": "r²SCAN", "starting_structure": "a calculated one from the Materials Project"}, "values": {"seebeck_coefficient_microvolt_per_K": null}, "ground_state": {"method": "r²SCAN", "program": "dft", "energy_above_hull_meV_per_atom": 15, "magnetic_order": "none"}, "notes_on_the_results": {"notes": ["The fit to HSE06's levels misses by more than our check allows. The interpolation misses further points by about 73 meV, which is more than our check allows. So the figures are only a guide, and aren't counted as this crystal's values.", "The bands are r²SCAN's, corrected by a fit to HSE06's own levels at 68 k-points. Near the edges the fit misses a point that is left out of it by about 60 meV, on average.", "The bands have an overlap of 4.68 eV, against an overlap of 3.56 eV in r²SCAN with spin–orbit coupling. A narrow gap or an overlap can change much with the method, and these results with it. HSE06 was made self-consistent on a thin k-mesh, which can widen a narrow gap by about 0.05 eV.", "Within 0.3 eV of their top, the valence bands have maxima at a point near k = (0.1, 0.5, 0.31) (4 valleys), at a point near k = (0.05, 0.5, 0.5) (2 valleys, 0.01 eV lower) and at a point near k = (0, 0.32, 0.33) (4 valleys, 0.09 eV lower). Here k is in the reciprocal axes of the conventional cell. Near the valence band's top the fit misses one of HSE06's own levels by 72 meV, so a valley there may be only the fit's, and the holes' masses and coefficients may be well off. Valleys with a barrier of under 15 meV between them count as one.", "BoltzTraP2 interpolated the bands from 830 k-points that symmetry leaves distinct, and misses further points in and around the overlap by about 73 meV.", "If the real crystal has a gap, even HSE06 may leave it too narrow or closed, since the structure was relaxed without one, which can move the bonds that set it.", "The undoped crystal's own electrons and holes change the coefficient by 10 μV/K or more up to 10²¹ per cm³ at 300 K, up to 10²¹ at 600 K and up to 10²¹ at 900 K, and the second set's often at heavier doping and lower temperature too. Those values hang on the overlap, and on giving electrons and holes the same relaxation time.", "The undoped values hang on the overlap, and the coefficient above all on the assumption that electrons and holes have the same relaxation time. At 300, 600 and 900 K the two sets disagree even in its sign, so the bands alone don't settle it.", "The highest power factor is sought among the dopings of 10¹⁷ to 10²¹ per cm³ that give the coefficient the carriers' own sign, and leave the Fermi level within 0.5 eV of the overlap. At 300, 600 and 900 K it is still rising at one of those limits. At 300, 600 and 900 K its coefficient is under 100 μV/K in size, so the carriers' own conduction of heat would leave a poor thermoelectric."]}, "run_times": {"this_property": ["r²SCAN+SOC single point with band energies, 15 runs (8 atoms, 504 k-points): from 16 s (bands at 77 k-points) to 28 s (bands at 86 k-points) on 16 vCPUs (AMD EPYC), summing to 5.5 min.", "Gaussian-process model of a hybrid's correction to the bands, 5 runs: 1 to 2 s each on 4 vCPUs (Intel Xeon), summing to 6 s.", "HSE06+SOC single point with band energies, 4 runs (8 atoms, 32 k-points, light settings): from 4.0 min (bands at 12 k-points) to 6.0 min (bands at 18 k-points) on 16 vCPUs (AMD EPYC), summing to 19 min.", "BoltzTraP2, band interpolation and Boltzmann transport (8 atoms, 29 bands, 830 irreducible k-points): 60 s on 4 vCPUs (Intel Xeon).", "BoltzTraP2, band interpolation and search for valleys (8 atoms, 29 bands, 830 irreducible k-points): 31 s on 4 vCPUs (Intel Xeon).", "Together these used 6.7 vCPU-hours."]}}